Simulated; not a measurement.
{"formula": "La4N2Te3", "space_group": "Pnma", "property": "spin–orbit splittings at the band edges", "method": {"name": "r²SCAN with spin–orbit coupling", "program": "dft", "known_error": "In our tests on 11 semiconductors with no atom heavier than tellurium, r²SCAN's split-off energies were typically 5% under the measured ones (in Carrier and Wei, arXiv:cond-mat/0403409), while its gaps are usually too narrow, and its spin splittings have had only one test against measurement (Sakano et al., arXiv:1205.3005)."}, "notes": ["The bands, and so the gap, were made self-consistent with spin–orbit coupling, with no atom moved.", "The crystal has an inversion, which with time reversal keeps every level twofold, so no band's spins are split.", "Coordinates of k are in the reciprocal axes of the conventional cell.", "The remaining notes are on the crystal's structure and ground state.", "Without spin–orbit coupling, a narrow gap in r²SCAN+rVV10 of a compound of Sb, Te, Hg or Tl can be too wide as well as too narrow."], "caution": "The crystal's structure or ground state is in some doubt; see the notes after the results.", "values": {"r²SCAN_gap_without_the_coupling_eV": 1.13, "r²SCAN_gap_with_the_coupling_eV": 1.1, "valence_top_at": "Γ", "conduction_bottom_at": "near k = (0.35, 0, 0)", "valence_spin_splitting_meV": 0, "valence_spin_splitting_coefficient_α_eV_Å": 0, "conduction_spin_splitting_meV": 0, "conduction_spin_splitting_coefficient_α_eV_Å": 0}, "structure": {"cell": {"a": 7.476, "b": 11.813, "c": 11.641}, "sites": [["La", "4c", 0.0885, 0.25, 0.1589], ["La", "4c", 0.2217, 0.25, 0.5297], ["La", "8d", 0.1479, 0.0508, 0.8906], ["N", "8d", 0.0553, 0.6218, 0.9664], ["Te", "4c", 0.4185, 0.25, 0.7701], ["Te", "8d", 0.0684, 0.5769, 0.6359]], "relaxed_in": "r²SCAN+rVV10", "starting_structure": "a calculated one from the Materials Project"}, "ground_state": {"method": "r²SCAN+rVV10", "program": "dft", "energy_above_hull_meV_per_atom": 0, "magnetic_order": "none"}, "notes_on_the_results": {"notes": ["Without the coupling, neither edge is a threefold level that lies clear of the other bands, so no split-off energy is given.", "The remaining notes are on the crystal's structure and ground state.", "Learned potentials relaxed some other structures of this formula and put them higher, and DFT didn't calculate them, so one may still be lower."]}, "run_times": {"this_property": ["r²SCAN single point (36 atoms, 12 k-points): 44 s on 4 vCPUs (AMD EPYC).", "r²SCAN single point (36 atoms, 54 k-points): 28 s on 16 vCPUs (AMD EPYC).", "r²SCAN single point with band energies, 3 runs (36 atoms, 12 k-points): from 20 s (bands at 6 k-points) to 66 s (bands at 47 k-points) on 16 vCPUs (AMD EPYC), summing to 1.9 min.", "r²SCAN+SOC single point with band energies (36 atoms, 12 k-points, with a search for the band edges over many further k-points): 2.7 min on 16 vCPUs (AMD EPYC).", "Together these used 85 vCPU-minutes."]}}